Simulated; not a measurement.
{"formula": "C4H12N2O8P2Zn2", "space_group": "P-1", "property": "relaxed structure and formation energy", "method": {"name": "r²SCAN+rVV10", "program": "dft", "known_error": "On molecular and organic crystals with hydrogen in our tests, none with a Hubbard U, it put 14 formation energies 0.1 eV per atom below their measured enthalpies, and made volumes 5% too small, on average. Its competing phases and elements may have used any of our builds. Put on one zero, their energies agreed within 0.13 meV per atom in nine of ten, but about one magnetic run in fifty ended in another state."}, "notes": ["The hull is built from a list of measured and predicted phases of these elements, in the same method. Most of those were relaxed by a learned potential and then loosely by DFT, which in a few left the potential's cell as it was.", "The formation energy leaves out zero-point energy, which matters with so much hydrogen, and in our tests those of compounds rich in N–H bonds lay 0.06 to 0.19 eV per atom below their measured enthalpies.", "An organic compound can lie far above the hull and still keep, since its bonds change only over high barriers.", "The groups are judged by their atoms' distances, and leave out bonds to metals.", "A label such as N1 counts that element's sites, in the structure's order.", "The formation energy is relative to N₂ molecules, H₂ molecules, hcp Zn, graphite, black P (measured enthalpies usually start from red P or else from white P, which lies higher) and O₂ molecules.", "The gap in r²SCAN+rVV10 is typically 20 to 30% too narrow, by our tests."], "structure": {"cell": {"a": 5.033, "b": 10.618, "c": 10.592, "alpha": 67.48, "beta": 87.39, "gamma": 80.58}, "sites": [["N", "2i", 0.1575, 0.3768, 0.0886], ["N", "2i", 0.1438, 0.409, 0.6225], ["H", "2i", 0.0002, 0.3315, 0.1511], ["H", "2i", -0.0152, 0.3755, 0.6854], ["H", "2i", 0.0925, 0.2932, 0.9441], ["H", "2i", 0.1326, 0.2532, 0.5458], ["H", "2i", 0.1472, 0.5904, 0.6614], ["H", "2i", 0.2216, 0.4921, 0.204], ["H", "2i", 0.265, 0.4374, 0.8825], ["H", "2i", 0.3083, 0.3879, 0.4444], ["H", "2i", 0.2986, 0.5897, 0.5086], ["H", "2i", 0.3384, 0.314, 0.1252], ["H", "2i", 0.3264, 0.5584, 0.0341], ["H", "2i", 0.3308, 0.3636, 0.6774], ["Zn", "2i", 0.2142, 0.9873, 0.3595], ["Zn", "2i", 0.2883, 0.9966, 0.8586], ["C", "2i", 0.0996, 0.3944, 0.946], ["C", "2i", 0.1297, 0.3644, 0.5061], ["C", "2i", 0.1275, 0.5616, 0.5745], ["C", "2i", 0.1671, 0.5114, 0.0995], ["P", "2i", 0.2828, 0.8188, 0.1635], ["P", "2i", 0.3362, 0.8314, 0.6724], ["O", "2i", 0.0262, 0.1524, 0.8452], ["O", "2i", 0.165, 0.9533, 0.7064], ["O", "2i", 0.2341, 0.8414, 0.5343], ["O", "2i", 0.302, 0.6938, 0.7851], ["O", "2i", 0.3702, 0.6704, 0.2629], ["O", "2i", 0.4042, 0.8423, 0.0218], ["O", "2i", 0.3833, 0.9219, 0.2179], ["O", "2i", 0.3667, 0.1496, 0.3312]], "relaxed_in": "r²SCAN+rVV10", "before_relaxation": {"source": "a measured one from the Crystallography Open Database", "space_group": "P-1", "cell": {"a": 5.135, "b": 10.76, "c": 10.771, "alpha": 66.54, "beta": 89.03, "gamma": 81.7}, "sites": [["N", "2i", 0.1396, 0.3891, 0.1094], ["N", "2i", 0.1618, 0.4025, 0.6135], ["H", "2i", 0.0051, 0.3589, 0.1622], ["H", "2i", 0.04, 0.3656, 0.6725], ["H", "2i", 0.0942, 0.283, 0.993], ["H", "2i", 0.1414, 0.2774, 0.5154], ["H", "2i", 0.1496, 0.5675, 0.6619], ["H", "2i", 0.1808, 0.5365, 0.1762], ["H", "2i", 0.2496, 0.4069, 0.921], ["H", "2i", 0.2701, 0.4077, 0.4296], ["H", "2i", 0.2713, 0.5913, 0.521], ["H", "2i", 0.2897, 0.3357, 0.1523], ["H", "2i", 0.2972, 0.5648, 0.0333], ["H", "2i", 0.322, 0.3623, 0.6534], ["Zn", "2i", 0.2094, 0.9913, 0.3573], ["Zn", "2i", 0.2931, 0.9974, 0.856], ["C", "2i", 0.1032, 0.3773, 0.9779], ["C", "2i", 0.1302, 0.3752, 0.4904], ["C", "2i", 0.1321, 0.5528, 0.5794], ["C", "2i", 0.1513, 0.5322, 0.0894], ["P", "2i", 0.2732, 0.8251, 0.1693], ["P", "2i", 0.3289, 0.8307, 0.6722], ["O", "2i", 0.028, 0.1502, 0.8331], ["O", "2i", 0.1603, 0.939, 0.7167], ["O", "2i", 0.2163, 0.8501, 0.5352], ["O", "2i", 0.3124, 0.6876, 0.7772], ["O", "2i", 0.366, 0.6787, 0.2692], ["O", "2i", 0.3775, 0.8497, 0.0299], ["O", "2i", 0.3779, 0.928, 0.2199], ["O", "2i", 0.3843, 0.1449, 0.3327]]}}, "values": {"formation_energy_eV_per_atom": -1.031, "energy_above_hull_meV_per_atom": 82, "cohesive_energy_eV_per_atom": 4.42, "band_gap_eV": 4.79, "gap_is_direct": true, "least_direct_gap_eV": 4.79, "density_g_per_cm3": 2.63, "volume_Å3_per_atom": 8.6, "magnetic_order": "none", "covalent_groups_of_non_metals_per_formula_unit": {"C4H12N2": 1, "PO4": 2}, "dimensions_of_bonding": 2, "is_polar": false, "nearest_neighbours_Å": {"N–H": 1.03, "H–C": 1.09, "P–O": 1.52, "Zn–O": 1.9}, "neighbours": {"N1 and N2": "2 H at 1.03 to 1.07 Å (109 to 110° apart) and 2 C at 1.49 Å (C–N–C 112°)", "H1 and H12": "1 N at 1.06 to 1.07 Å, facing 1 O at 1.59 to 1.66 Å (N–H···O 162 to 167°)", "H2": "1 N at 1.04 Å, facing 1 O at 1.93 Å (N–H···O 159°)", "H3, H4, H5, H6, H7, H8, H9 and H11": "1 C at 1.09 Å", "H10": "1 N at 1.03 Å, facing 1 O at 2.06 Å (N–H···O 142°)", "Zn1 and Zn2": "4 O at 1.90 to 1.99 Å [ZnO₄ tetrahedron, angles 100 to 126°]", "C1, C2, C3 and C4": "2 H at 1.09 Å (108 to 109° apart), 1 N at 1.49 Å and 1 C at 1.51 Å (N–C–C 108 to 111°)", "P1 and P2": "4 O at 1.52 to 1.58 Å", "O1, O3, O6 and O8": "1 P at 1.53 to 1.54 Å and 1 Zn at 1.90 to 1.91 Å (P–O–Zn 125 to 134°)", "O2 and O7": "1 P at 1.57 to 1.58 Å and 2 Zn at 1.98 to 1.99 Å", "O4 and O5": "1 P at 1.52 to 1.53 Å"}, "shortest_distances_of_other_pairs_Å": {"Zn–Zn": 3.31}, "lowest_mixture_of_other_formulas": [{"formula": "NH4ZnPO4", "space_group": "P6_3", "share_of_atoms": 0.733, "formation_energy_eV_per_atom": -1.46}, {"formula": "CH4", "space_group": "I-43m", "share_of_atoms": 0.167, "formation_energy_eV_per_atom": -0.258, "structure_is_from": "the Materials Project"}, {"formula": "C", "share_of_atoms": 0.1}], "energy_above_that_mixture_meV_per_atom": 82}, "measured": ["Measured at an unlisted temperature: a = 5.135 Å, b = 10.760 Å, c = 10.771 Å, α = 66.54°, β = 89.03° and γ = 81.70° (Choudhury et al., Journal of Materials Chemistry, 2001; COD 7204962). The relaxed volume is 4.4% smaller. In the measured cell, the relaxed fractional coordinates put the farthest atom 0.49 Å from its measured place."], "notes_on_the_results": {"notes": ["DFT reaches this structure both by itself and after a learned potential has taken the relaxation's first steps. No distortion of lower symmetry was looked for, except any that an order of spins or orbitals brings, so the crystal may be unstable against one.", "Through its 4 O, each Zn shares corners with 2 Zn (Zn–O–Zn 113 to 120°) and 4 P. Through its 4 O, each P shares corners with 4 Zn. That count leaves out N and C.", "The strongest bonds, judged by their lengths, form layers and separate C₄H₁₂N₂ groups, and the shortest contact between those is H–O at 1.59 Å. Between atoms other than H it is N–O at 2.64 Å.", "No other structure of this formula was found to lie lower.", "No moments survive from a start with parallel spins.", "The band gap is direct, at Γ."]}, "run_times": {"relaxation_and_ground_state": ["The learned potential PET-MAD, first guess at the structure, which DFT may not use (60 atoms): 38 s on 4 vCPUs (AMD EPYC).", "r²SCAN+rVV10 single point, 2 runs (60 atoms, 20 k-points, spin-polarised): 17 to 19 s each on 16 vCPUs (AMD EPYC).", "r²SCAN+rVV10 relaxation, 3 runs (60 atoms): from 30 s (16 k-points, 11 steps) to 37 s (20 k-points, 11 steps) on 16 vCPUs (AMD EPYC), summing to 1.7 min.", "r²SCAN+rVV10 single point with band energies, 2 runs (60 atoms, 24 k-points): 17 s (bands at 22 k-points) and 30 s (bands at 80 k-points) on 16 vCPUs (AMD EPYC).", "Together these used 52 vCPU-minutes."]}}